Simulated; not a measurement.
{"layers_of": "NH3", "formula": "H3N", "series": "Only the coverage changes.", "face": "Mo₅Si₃(110)", "about": "Part of a network of reactions for the thermal atomic layer deposition of Mo5Si3 on itself. The slab was cut from the crystal at rev-vdW-DF2's lattice (a = 9.661, c = 4.905 Å), and is 6.8 Å thick, with its lowest 39% of atoms held and Si outermost. In rev-vdW-DF2 it had the lowest surface energy of 18 endings of 3 low-index faces that aren't polar, each in its smallest cell, at chemical potentials midway between those of the film's equilibria with its two neighbouring solids. In rev-vdW-DF2's tests of this slab with Cl, CO and an adatom, a finer k-mesh than the energies' moved an energy of adsorption by up to 0.01 eV (0.7%), a wider cell (where the site was the same) by 0.010 eV (0.5%), and more held layers by 0.11 eV (5.8%), where the percentages are of those energies' mean size.", "method": "Plane-wave PAW DFT in our DFT code. rev-vdW-DF2 made the structures and vibrations, from starts that learned potentials proposed, and r²SCAN+rVV10, optB88-vdW and RPBE are single points on those structures. optB88-vdW is close kin to rev-vdW-DF2, so their agreement shows little. RPBE has no dispersion, so it binds large fragments too weakly, to the slab and to each other. A star marks what is adsorbed. Energies are electronic, with no zero-point energy unless they say so. PET-MAD ran with D3 dispersion. The slab is Mo30Si24, with its lowest 21 atoms held, in a cell of 1.01 nm² by 22.5 Å, with a dipole correction. Its k-mesh is 2×2 shifted for structures and 3×3 for energies, which are extrapolated from a Gaussian smearing of 0.2 eV. Each energy had a search for lower electronic states. rev-vdW-DF2's also tested for a magnet, and the other methods have spin only where it found one. Each layer is the lowest that was found with every copy whole and touching the slab, and with no atom of the slab over about 1.8 Å from its site. It has to repeat with the cell, so an order that doesn't fit is missed. Copies may not come within bonding distance, of about 1.25 single bonds, except by metal, Si or B atoms, or as bare P. Nothing here tests a layer against breaking up, or against a compound of the film.", "known_errors": ["Against 9 binding energies of H, O and small molecules on Ru, Rh and Ir, derived from measurements, the mean absolute error was 0.33 eV (29% of the mean size) in rev-vdW-DF2, 0.49 (43%) in r²SCAN+rVV10, 0.33 (29%) in optB88-vdW and 0.29 (25%) in RPBE. In rev-vdW-DF2, all of them were too strong. RPBE's error is mostly that of NH₃ and two alkanes, which it binds too weakly or not at all. In rev-vdW-DF2, 7 differences between them of over 0.2 eV (0.61 on average) were 25% off, and 100% had the right sign. So rev-vdW-DF2 missed our pass mark (0.2 eV and 25%, with differences under 50% off and 85% right in sign). Trends between faces are barely tested. No measured case had a halogen, a precursor or a large ligand, or was on Mo or a compound.", "Against the 7 densest layers seen in vacuum on Ru and Rh, the mean absolute error was 0.10 of a layer (17% of the mean size) in rev-vdW-DF2, 0.14 (23%) in r²SCAN+rVV10, 0.10 (17%) in optB88-vdW and 0.08 (14%) in RPBE. Ours end where one more molecule binds by under 30 kT, partly at assumed temperatures, and Cl's and Br's were 56% and 31% too dense in rev-vdW-DF2, though slow sticking may limit the measured ones. Against 2 measured falls of binding with coverage on Ru, the mean absolute error was 0.18 eV (41% of the mean size) in rev-vdW-DF2, 0.15 (34%) in r²SCAN+rVV10, 0.18 (40%) in optB88-vdW and 0.07 (16%) in RPBE. So rev-vdW-DF2 met our pass mark (20% in the layers, and 0.2 eV and 50% in the falls). No measured case was of a large ligand, or on Mo or a compound.", "For 42 random fragments and faces, a search twice as long from another seed differed by 0.010 eV a copy on average over 216 counts (4% of their mean change with coverage), and 0.24 at worst, where no atom of the slab had moved by over 0.8 Å. Where one had, it was 0.037 eV a copy on average over 69 counts (11% of their mean change with coverage), and 0.23 at worst.", "In 54 random cases with no spin in the narrower cells, VASP's r²SCAN+rVV10 gave the changes in a copy's mean energy with coverage within 0.011 eV of this program's on average (2.4% of their mean size), and 0.05 eV at worst."], "search": "At each count the learned potential PET-MAD began 64 to 96 relaxations, of ordered and random arrangements and of changes to the lowest. Another learned potential also ranked the lowest, with short anneals. DFT relaxed up to 4 of each count, and a lower one may exist.", "reaction": "NH3(g) → NH3*", "how_to_read": "A further copy's energy is the mean for those added since the row before. Structures have z from the clean slab's highest atom, and leave out H. Distances between copies leave out H. Only the last listed copy vibrates, with everything else still, and it needn't be a typical one.", "clean_face_in_rev-vdW-DF2": {"sides_Å": [[10.04, 0.0], [-0.74, 10.01]], "repeats_of_its_smallest_cell": 3, "work_function_eV": 4.92, "highest_atoms_Å": "Mo 1.76 9.10 -2.03; Mo 5.35 5.76 -2.03; Mo 8.95 2.43 -2.03; Mo 5.74 2.58 -2.03; Mo 8.59 9.25 -2.03; Mo 2.15 5.92 -2.03; Si 4.12 0.83 -0.90; Si 6.97 7.51 -0.90; Si 0.53 4.17 -0.90; Mo 3.24 3.49 -1.02; Mo 6.84 0.16 -1.02; Mo -0.35 6.83 -1.02; Mo 1.40 1.51 -1.02; Mo 4.26 8.19 -1.02; Mo 7.85 4.85 -1.02; Si 0.16 9.18 0.00; Si 3.75 5.84 0.00; Si 7.34 2.50 0.00; Si 1.95 7.51 0.00; Si 5.55 4.17 0.00; Si 9.14 0.83 0.00"}, "layers": [{"copies": 1, "per_nm²": 1.0, "each_further_copy_eV": {"rev-vdW-DF2": -0.92, "r²SCAN+rVV10": -1.01, "optB88-vdW": -0.92, "RPBE": -0.44, "range": "0.57 eV, 69% of their mean size (0.09 eV without RPBE)", "signs": "agree"}, "in_rev-vdW-DF2": {"copies_by_their_bonds": {"N to 1 Mo": 1}, "bonds_to_the_slab_Å": {"N–Mo": "2.31"}, "mean_bader_charge_e": 0.07, "work_function_eV": 4.21, "largest_move_of_a_slab_atom_Å": 0.18, "the_last_copy's_wavenumbers_cm-1": "74 123 169 323 597 605 1181 1573 1579 3291 3396 3421", "structure_Å": "N 9.34 6.38 1.40"}}, {"copies": 2, "per_nm²": 2.0, "each_further_copy_eV": {"rev-vdW-DF2": -0.82, "r²SCAN+rVV10": -0.89, "optB88-vdW": -0.82, "RPBE": -0.32, "range": "0.57 eV, 80% of their mean size (0.07 eV without RPBE)", "signs": "agree"}, "mean_of_all_copies_eV": {"rev-vdW-DF2": -0.87, "r²SCAN+rVV10": -0.95, "optB88-vdW": -0.87, "RPBE": -0.38}, "in_rev-vdW-DF2": {"copies_by_their_bonds": {"N to 1 Mo": 2}, "bonds_to_the_slab_Å": {"N–Mo": "2.32"}, "to_the_nearest_other_copy_Å": "5.25", "mean_bader_charge_e": 0.05, "work_function_eV": 3.64, "largest_move_of_a_slab_atom_Å": 0.16, "the_last_copy's_wavenumbers_cm-1": "94 122 173 320 593 605 1162 1567 1573 3278 3389 3415", "structure_Å": "N 1.77 1.99 1.39; N 5.73 9.69 1.39"}}, {"copies": 3, "per_nm²": 3.0, "each_further_copy_eV": {"rev-vdW-DF2": -0.71, "r²SCAN+rVV10": -0.76, "optB88-vdW": -0.71, "RPBE": -0.19, "range": "0.57 eV, 96% of their mean size (0.05 eV without RPBE)", "signs": "agree"}, "mean_of_all_copies_eV": {"rev-vdW-DF2": -0.82, "r²SCAN+rVV10": -0.89, "optB88-vdW": -0.81, "RPBE": -0.32}, "in_rev-vdW-DF2": {"copies_by_their_bonds": {"N to 1 Mo": 3}, "bonds_to_the_slab_Å": {"N–Mo": "2.32"}, "to_the_nearest_other_copy_Å": "5.02 to 5.07", "mean_bader_charge_e": 0.03, "work_function_eV": 3.22, "largest_move_of_a_slab_atom_Å": 0.14, "the_last_copy's_wavenumbers_cm-1": "82 120 176 316 581 605 1141 1561 1567 3263 3378 3412", "structure_Å": "N 8.25 5.33 1.36; N 2.79 3.13 1.38; N 5.77 9.70 1.37"}}, {"copies": 4, "per_nm²": 4.0, "each_further_copy_eV": {"rev-vdW-DF2": -0.07, "r²SCAN+rVV10": -0.06, "optB88-vdW": -0.03, "RPBE": 0.37, "range": "0.44 eV, 332% of their mean size (0.04 eV without RPBE)", "signs": "differ, but only by RPBE's"}, "mean_of_all_copies_eV": {"rev-vdW-DF2": -0.63, "r²SCAN+rVV10": -0.68, "optB88-vdW": -0.62, "RPBE": -0.14}, "in_rev-vdW-DF2": {"copies_by_their_bonds": {"N to 1 Mo": 3, "N to 1 Si": 1}, "bonds_to_the_slab_Å": {"N–Mo": "2.33", "N–Si": "2.06"}, "to_the_nearest_other_copy_Å": "4.19 to 4.84", "mean_bader_charge_e": -0.02, "work_function_eV": 2.61, "largest_move_of_a_slab_atom_Å": 0.13, "the_last_copy_is_bonded": "N to 1 Mo", "the_last_copy's_wavenumbers_cm-1": "100 126 182 315 584 603 1103 1548 1558 3244 3365 3409", "structure_Å": "N 2.87 3.08 1.37; N 7.65 2.68 2.01; N 9.29 6.48 1.38; N 4.63 8.64 1.37"}}, {"copies": 5, "per_nm²": 5.0, "each_further_copy_eV": {"rev-vdW-DF2": 0.14, "r²SCAN+rVV10": 0.18, "optB88-vdW": 0.17, "RPBE": 0.63, "range": "0.49 eV, 175% of their mean size (0.04 eV without RPBE)", "signs": "agree"}, "mean_of_all_copies_eV": {"rev-vdW-DF2": -0.48, "r²SCAN+rVV10": -0.51, "optB88-vdW": -0.46, "RPBE": 0.01}, "in_rev-vdW-DF2": {"copies_by_their_bonds": {"N to 1 Mo": 3, "N to 1 Si": 2}, "bonds_to_the_slab_Å": {"N–Mo": "2.33", "N–Si": "2.08 to 2.11"}, "to_the_nearest_other_copy_Å": "3.37 to 4.32", "mean_bader_charge_e": -0.06, "work_function_eV": 2.26, "largest_move_of_a_slab_atom_Å": 0.13, "the_last_copy_is_bonded": "N to 1 Si", "the_last_copy's_wavenumbers_cm-1": "57 120 165 195 567 595 1107 1512 1558 3198 3337 3366", "structure_Å": "N 1.72 1.98 1.37; N 5.71 9.84 1.38; N 9.33 6.31 1.35; N 5.65 4.37 2.05; N 2.19 7.90 2.04"}}, {"copies": 6, "per_nm²": 6.0, "each_further_copy_eV": {"rev-vdW-DF2": 0.31, "r²SCAN+rVV10": 0.35, "optB88-vdW": 0.32, "RPBE": 0.83, "range": "0.52 eV, 115% of their mean size (0.04 eV without RPBE)", "signs": "agree"}, "mean_of_all_copies_eV": {"rev-vdW-DF2": -0.34, "r²SCAN+rVV10": -0.37, "optB88-vdW": -0.33, "RPBE": 0.15}, "in_rev-vdW-DF2": {"copies_by_their_bonds": {"N to 1 Mo": 3, "N to 1 Si": 3}, "bonds_to_the_slab_Å": {"N–Mo": "2.33", "N–Si": "2.12"}, "to_the_nearest_other_copy_Å": "3.41", "mean_bader_charge_e": -0.1, "work_function_eV": 2.17, "largest_move_of_a_slab_atom_Å": 0.15, "the_last_copy_is_bonded": "N to 1 Si", "the_last_copy's_wavenumbers_cm-1": "96 164 167 191 570 599 1102 1529 1539 3193 3330 3356", "structure_Å": "N 9.23 6.47 1.37; N 5.64 9.81 1.37; N 2.79 3.13 1.37; N 7.85 2.80 2.04; N 4.25 6.14 2.04; N 0.66 9.48 2.04"}}], "denser_layers": "With 7 copies PET-MAD's relaxations left no such layer: a copy rose out of contact with the slab (32 starts). DFT didn't try that count. Beyond 5 in the cell further copies are unbound against NH3(g) in every method, so those rows are forced packings. A real layer may saturate well before that.", "whether_the_methods_agree_on_further_copies": {"margin_eV": 0.05, "on_each_member's_sign": {"agree": 5, "disagree": 1}, "on_each_pair's_order": {"agree": 15, "disagree": 0}}, "run_times": ["a search for a fragment's layers with the learned potential PET-MAD (90 atoms): 1,858 s on 16 vCPUs (Intel Xeon).", "anneals by molecular dynamics, and relaxations with a learned potential, and not DFT, 6 runs (58 to 78 atoms): 22 to 145 s each on one shared H100.", "relaxations with a learned potential, and not DFT, 6 runs (58 to 78 atoms): 1 to 2 s each on one shared H100.", "rev-vdW-DF2 relaxation of a slab in our DFT code, 21 runs (54 to 78 atoms): 20 to 273 s each on 16 vCPUs (AMD EPYC, Intel Xeon).", "rev-vdW-DF2 single point on a slab in our DFT code, with a search for lower electronic states, 8 runs (54 to 78 atoms): 14 to 318 s each on 16 vCPUs (AMD EPYC, Intel Xeon).", "r²SCAN+rVV10 single point on a slab in our DFT code, with a search for lower electronic states, 7 runs (54 to 78 atoms): 79 to 217 s each on 16 vCPUs (AMD EPYC, Intel Xeon).", "optB88-vdW single point on a slab in our DFT code, with a search for lower electronic states, 7 runs (54 to 78 atoms): 19 to 84 s each on 16 vCPUs (AMD EPYC, Intel Xeon).", "RPBE single point on a slab in our DFT code, with a search for lower electronic states, 7 runs (54 to 78 atoms): 16 to 56 s each on 16 vCPUs (AMD EPYC, Intel Xeon).", "rev-vdW-DF2 force constants of an adsorbate by finite differences in our DFT code, 6 runs (58 to 78 atoms): 152 to 630 s each on 16 vCPUs (AMD EPYC, Intel Xeon)."]}